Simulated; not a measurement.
{"formula": "CuHg(SeO3)2", "space_group": "P2_1/c", "property": "the paramagnet's gap, local moment and mass enhancement, from its frontier d bands alone", "method": {"name": "DMFT on the frontier bands, starting from the crystal as relaxed in r²SCAN", "program": "w2dynamics 1.1.5; Quantum ESPRESSO 7.5; our DFT code; TRIQS 4.0.2", "settings": {"bands": "r2scan", "kelvin": 600}, "run_in": "r²SCAN+DMFT on the frontier bands at 600 K", "by_quantity": ["band gap: r²SCAN+DMFT on the frontier bands at 600 K, paramagnetic"], "in_general": "Dynamical mean-field theory, by quantum Monte Carlo without magnetic order, on only the r²SCAN d bands at the Fermi level, which must stand apart. U and J come from the constrained RPA, raised by 15% (PBEsol's by 30%) where only some d orbitals count. Only density–density terms are kept. Correlations between atoms, spin–orbit coupling and other bands, which may narrow a gap, are left out. Quantum ESPRESSO gives the bands, our DFT code U and J, w2dynamics the impurity's solution, and TRIQS the lattice sums. Our own scripts choose the bands, run the loop, fit the self-energy, and derive gaps, masses and γ.", "caveats": ["Whether and by how much the calculated U and J are raised was chosen here to suit measured gaps and heat capacities, perhaps including this crystal's."]}, "caution": "Some of these results are doubtful; see the notes after them.", "values": {"paramagnet's_state_by_DMFT_on_the_frontier_bands_(insulator_semimetal_bad_metal_damped_metal_or_Fermi_liquid)": "insulator", "paramagnet's_gap_by_DMFT_on_the_frontier_bands_in_eV": 3.4, "gap_clear_of_the_other_bands_in_DMFT_on_the_frontier_bands": false, "mass_enhancement_by_DMFT_on_the_frontier_bands": null, "electronic_heat_capacity_coefficient_γ_by_DMFT_on_the_frontier_bands_per_formula_unit_in_mJ/(mol_K²)": null, "paramagnet's_lasting_local_moment_along_one_axis_by_DMFT_on_the_frontier_bands_in_μB": 1.0, "instantaneous_local_moment_along_one_axis_by_DMFT_on_the_frontier_bands_in_μB": 1.0}, "structure": {"cell": {"a": 7.568, "b": 10.494, "c": 7.494, "beta": 94.72}, "sites": [["Cu", "4e", 0.1837, 0.0845, 0.4796], ["Hg", "4e", 0.2402, 0.0576, 0.0111], ["Se", "4e", 0.0673, 0.7188, 0.7452], ["Se", "4e", 0.4487, 0.6051, 0.1876], ["O", "4e", 0.0376, 0.6215, 0.922], ["O", "4e", 0.0458, 0.6132, 0.5692], ["O", "4e", 0.1356, 0.2087, 0.285], ["O", "4e", 0.2895, 0.0111, 0.7033], ["O", "4e", 0.367, 0.014, 0.3427], ["O", "4e", 0.4916, 0.6358, 0.4102]], "relaxed_in": "r²SCAN", "starting_structure": "a measured one from the Crystallography Open Database"}, "notes_on_the_results": {"notes": ["DMFT of the paramagnet at 600 K, by w2dynamics and TRIQS on Cu's dx²−y² bands alone, which in Quantum ESPRESSO's r²SCAN (with PBEsol's pseudopotentials) without spin are 0.28 eV wide and hold 1 electron in one orbital on each Cu. U = 3.5 eV comes from the constrained RPA, by our DFT code, whose 3.0 eV is raised by 15%, since it screens too much. That raise was chosen to suit known oxides, and near a Mott transition it decides whether there is a gap.", "The paramagnet is an insulator, with a gap of 3.4 eV, where the bands have none. That counts these bands alone. In r²SCAN the nearest others lie 1.1 eV below the Fermi level and 2.0 eV above it, so some may fall within the gap and narrow it.", "The number of electrons on each Cu fluctuates by ±0.03. The orbital exchanges electrons with the neighbours too seldom to be sampled, and takes the free ion's self-energy (Hubbard-I).", "Its moment is 1.00 μB at any instant, as a root mean square along one axis, and 1.00 μB of that lasts rather than being screened. The states peak at roughly −1.7 and +1.8 eV from the middle of the gap."], "on_the_method": {"caveats": ["The paramagnet is an insulator, with a gap of 3.4 eV, where the bands have none. That counts these bands alone."]}}, "run_times": {"this_calculation": ["Quantum ESPRESSO, r²SCAN ground state and orbital-projected bands (40 atoms): 99 min on 16 vCPUs (AMD EPYC)."]}}